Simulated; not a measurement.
{"series": "MoOCl3* → MoOCl2* + Cl*, on the clean faces of conductors", "what_changes": "the face", "about": "These values are gathered from the members' own records, and the series may have further members that aren't given here. A pair of members is compared in the methods that have both. The methods disagree on it if two put it in opposite orders, each by more than any stated margin, and it's otherwise too close to tell if one is within that margin. Signs are counted likewise. A percentage is null where the mean size is within the margin. Agreement between methods doesn't show that they're right.", "quantities": [{"quantity": "the reaction's energy, in eV", "methods_and_checks": ["Plane-wave PAW DFT. rev-vdW-DF2 made the structures and vibrations, from starts that learned potentials proposed, and r²SCAN+rVV10, optB88-vdW and RPBE are single points on those structures. optB88-vdW is close kin to rev-vdW-DF2, so their agreement shows little, and RPBE has no dispersion, so it binds large fragments too weakly. A star marks what is adsorbed. Each fragment is alone in its cell on a clean face, where a film that grows is crowded and rough. Energies are electronic, with no zero-point energy unless they say so. Against 9 binding energies of H, O and small molecules on Ru, Rh and Ir, derived from measurements, the mean absolute error was 0.33 eV (29% of the mean size) in rev-vdW-DF2, 0.49 (43%) in r²SCAN+rVV10, 0.33 (29%) in optB88-vdW and 0.29 (25%) in RPBE. In rev-vdW-DF2, all of them were too strong. RPBE's error is mostly that of NH₃ and two alkanes, which it binds too weakly or not at all. In rev-vdW-DF2, 7 differences between them of over 0.2 eV (0.61 on average) were 25% off, and 100% had the right sign. So rev-vdW-DF2 missed our pass mark (0.2 eV and 25%, with differences under 50% off and 85% right in sign). Trends between faces are barely tested. No measured case had a halogen, a precursor or a large ligand, or was on Mo or a compound. In all 26 whole reactions that were checked against tabulated enthalpies (of metal halides, carbonyls and RuO₄), all four methods put the way from the gaseous precursor to the film too far uphill, by a mean 1.6 to 1.9 eV a molecule (47% to 57% of the mean size). Their spread doesn't show this error, and how it's shared among the steps is unknown."], "members": [{"member": "Mo(110)", "rev-vdW-DF2": -0.36, "r²SCAN+rVV10": -0.29, "optB88-vdW": -0.4, "RPBE": -0.56}, {"member": "Mo(321)", "rev-vdW-DF2": -0.79, "r²SCAN+rVV10": -0.81, "optB88-vdW": -0.77, "RPBE": -0.92}, {"member": "Mo₃Si(110)", "rev-vdW-DF2": -0.19, "r²SCAN+rVV10": -0.18, "optB88-vdW": -0.19, "RPBE": -0.49}, {"member": "Mo₅Si₃(110)", "note": "MoOCl3* is 0.71 eV higher in rev-vdW-DF2 in the lowest pose found with no bond past the usual limit.", "rev-vdW-DF2": -0.74, "r²SCAN+rVV10": -0.8, "optB88-vdW": -0.72, "RPBE": -0.57}, {"member": "hexagonal MoSi₂(10-11)", "rev-vdW-DF2": -1.02, "r²SCAN+rVV10": -1.15, "optB88-vdW": -1.01, "RPBE": -0.97}, {"member": "tetragonal MoSi₂(110)", "rev-vdW-DF2": 0.1, "r²SCAN+rVV10": 0.07, "optB88-vdW": 0.01, "RPBE": 0.16}, {"member": "tetragonal MoSi₂(112)", "rev-vdW-DF2": -0.94, "r²SCAN+rVV10": -1.12, "optB88-vdW": -0.94, "RPBE": -1.19}, {"member": "β-Mo₂N(001)", "rev-vdW-DF2": 0.2, "r²SCAN+rVV10": 0.2, "optB88-vdW": 0.17, "RPBE": 0.19}], "agreement": {"margin": 0.05, "all methods but RPBE": {"on_each_member's_sign": {"agree": 7, "disagree": 0, "too_close_to_tell": 1}, "on_each_pair's_order": {"agree": 26, "disagree": 0, "too_close_to_tell": 2}}, "all methods": {"on_each_member's_sign": {"agree": 7, "disagree": 0, "too_close_to_tell": 1}, "on_each_pair's_order": {"agree": 23, "disagree": 1, "too_close_to_tell": 4}}, "r²SCAN+rVV10 against rev-vdW-DF2": {"on_each_member's_sign": {"agree": 8, "disagree": 0}, "on_each_pair's_order": {"agree": 26, "disagree": 0, "too_close_to_tell": 2}, "mean_difference": -0.0425, "mean_absolute_difference_as_percent_of_the_mean_size": 11.5, "mean_absolute_difference_in_changes_between_members_as_percent_of_their_mean_size": 16.6}, "optB88-vdW against rev-vdW-DF2": {"on_each_member's_sign": {"agree": 7, "disagree": 0, "too_close_to_tell": 1}, "on_each_pair's_order": {"agree": 27, "disagree": 0, "too_close_to_tell": 1}, "mean_difference": -0.0138, "mean_absolute_difference_as_percent_of_the_mean_size": 4.8, "mean_absolute_difference_in_changes_between_members_as_percent_of_their_mean_size": 7.5}, "RPBE against rev-vdW-DF2": {"on_each_member's_sign": {"agree": 8, "disagree": 0}, "on_each_pair's_order": {"agree": 23, "disagree": 1, "too_close_to_tell": 4}, "mean_difference": -0.0762, "mean_absolute_difference_as_percent_of_the_mean_size": 27.0, "mean_absolute_difference_in_changes_between_members_as_percent_of_their_mean_size": 35.9}}}, {"quantity": "the barrier, as the rise from the reactants to the highest of them, the top and the products, in eV", "methods_and_checks": ["Plane-wave PAW DFT. rev-vdW-DF2 made the structures and vibrations, from starts that learned potentials proposed, and r²SCAN+rVV10, optB88-vdW and RPBE are single points on those structures. optB88-vdW is close kin to rev-vdW-DF2, so their agreement shows little, and RPBE has no dispersion, so it binds large fragments too weakly. A star marks what is adsorbed. Each fragment is alone in its cell on a clean face, where a film that grows is crowded and rough. Energies are electronic, with no zero-point energy unless they say so. Against 15 barriers of small molecules on Ru, Rh, Ir and NiAl, derived from measurements (three are those of functionals that match molecular beams, one of them RPBE), the mean absolute error was 0.41 eV (46% of the mean size) in rev-vdW-DF2, 0.50 (55%) in r²SCAN+rVV10, 0.35 (39%) in optB88-vdW and 0.16 (18%) in RPBE. On average rev-vdW-DF2 put the 7 from the gas 0.56 eV (77%) too low, the 5 splittings on the surface 0.29 eV (31%) too low and the 3 recombinations 0.28 eV (22%) too high. In rev-vdW-DF2, 29 differences between them of over 0.2 eV (0.87 on average) were 58% off, and 86% had the right sign. So rev-vdW-DF2 missed our pass mark (0.2 eV and 25%, with differences under 50% off and 85% right in sign). RPBE met it. Trends between faces are barely tested. No measured case had a halogen, a precursor or a large ligand, or was on Mo or a silicide. In all 26 whole reactions that were checked against tabulated enthalpies (of metal halides, carbonyls and RuO₄), all four methods put the way from the gaseous precursor to the film too far uphill, by a mean 1.6 to 1.9 eV a molecule (47% to 57% of the mean size). Their spread doesn't show this error, and how it's shared among the steps is unknown."]}]}